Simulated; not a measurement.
{"formula": "Cs2CdGe3Se8", "space_group": "P2_12_12_1", "property": "relaxed structure and ground state", "method": {"name": "vdW-DF-cx", "program": "VASP 6.6.1", "in_general": "The crystal is relaxed with density functional theory in VASP, a plane-wave PAW code, using vdW-DF-cx, a nonlocal van der Waals functional, with spin. DFT starts from a learned potential's guess (PET-MAD or PET-OMat) where that lies near the starting structure, and from the starting structure too where the guess goes far. A few collinear magnetic orders are tried wherever a moment survives, and the relaxation keeps the starting symmetry unless such an order lowers it. All this is at 0 K, for perfectly ordered crystals, without zero-point energy, spin–orbit coupling or a Hubbard U. VASP gives the energies, forces and stresses, and our own optimiser moves the atoms and the cell, with the stress corrected for the finite cutoff."}, "structure": {"cell": {"a": 7.676, "b": 12.416, "c": 17.855}, "sites": [["Cs", "4a", 0.2327, 0.1868, 0.3453], ["Cs", "4a", 0.2441, 0.1158, 0.9505], ["Cd", "4a", 0.0165, 0.0022, 0.6531], ["Ge", "4a", 0.0153, 0.5271, 0.3457], ["Ge", "4a", 0.2383, 0.5531, 0.6753], ["Ge", "4a", 0.2408, 0.5671, 0.017], ["Se", "4a", 0.0108, 0.9095, 0.2638], ["Se", "4a", -0.0035, 0.3961, 0.4476], ["Se", "4a", 0.0102, 0.1299, 0.7721], ["Se", "4a", 0.0188, 0.1318, 0.5347], ["Se", "4a", 0.2208, 0.364, 0.6423], ["Se", "4a", 0.2282, 0.1406, 0.15], ["Se", "4a", 0.2316, 0.3778, 0.0489], ["Se", "4a", 0.2404, 0.3623, 0.84]], "relaxed_in": "vdW-DF-cx", "starting_structure": "a measured one from the Crystallography Open Database", "before_relaxation": {"space_group": "P2_12_12_1", "cell": {"a": 7.705, "b": 12.682, "c": 17.821}, "sites": [["Cs", "4a", 0.2319, 0.1877, 0.3469], ["Cs", "4a", 0.2455, 0.1227, 0.9483], ["Cd", "4a", 0.0206, 0.0009, 0.6529], ["Ge", "4a", 0.0205, 0.527, 0.3455], ["Ge", "4a", 0.2355, 0.5508, 0.6759], ["Ge", "4a", 0.2397, 0.5618, 0.0166], ["Se", "4a", 0.002, 0.9136, 0.2626], ["Se", "4a", 0.0029, 0.4026, 0.4477], ["Se", "4a", 0.0079, 0.1244, 0.7716], ["Se", "4a", 0.0149, 0.1254, 0.5337], ["Se", "4a", 0.2187, 0.3691, 0.6398], ["Se", "4a", 0.2219, 0.1349, 0.1502], ["Se", "4a", 0.2316, 0.3803, 0.0514], ["Se", "4a", 0.2381, 0.3667, 0.8421]]}}, "values": {"volume_Å3_per_atom": 30.38, "density_g_per_cm3": 4.79, "formation_energy_eV_per_atom": -0.623, "band_gap_eV": 1.3, "least_direct_gap_eV": 1.34, "magnetic_order": "none"}, "measured": ["Measured at an unlisted temperature: a = 7.705 Å, b = 12.682 Å and c = 17.821 Å (Morris et al., Chemistry of Materials, 2013; COD 4001810). The relaxed volume is 2.3% smaller. In the measured cell, the relaxed fractional coordinates put every atom within 0.10 Å of its measured place."], "notes_on_the_results": {"notes": ["Relaxed Cs₂CdGe₃Se₈: space group P2_12_12_1, 56 atoms in the primitive cell, 30.38 Å³ per atom, 4.79 g/cm³", "Neighbours: Cs1 has 10 Se at 3.53 to 4.34 Å, 1 Cs at 4.20 Å and 4 Ge at 4.33 to 4.54 Å [1 more Se at 4.59 Å]. Cs2 has 9 Se at 3.58 to 3.93 Å. Cd has 4 Se at 2.63 to 2.66 Å [CdSe₄ tetrahedron, angles 97 to 116°]. Ge1, Ge2 and Ge3 have 4 Se at 2.33 to 2.45 Å [GeSe₄ tetrahedron, angles 97 to 118°]. Se1 and Se7 have 2 Ge at 2.40 to 2.45 Å (83 to 100° apart) and 3 Cs at 3.70 to 4.11 Å. Se2 has 2 Ge at 2.41 and 2.45 Å (102° apart) and 3 Cs (1 at 3.66, 1 at 3.76 and 1 at 4.34 Å). Se3 and Se6 have 1 Ge at 2.33 to 2.34 Å, 1 Cd at 2.64 to 2.65 Å (Ge–Se–Cd 95 to 101°) and 2 Cs at 3.53 to 3.76 Å. Se4 has 1 Ge at 2.34 Å, 1 Cd at 2.66 Å (Ge–Se–Cd 96°) and 3 Cs (1 at 3.81, 1 at 3.82 and 1 at 3.88 Å). Se5 has 2 Ge at 2.41 and 2.42 Å (83° apart) and 2 Cs at 3.81 and 3.99 Å. Se8 has 1 Ge at 2.33 Å, 1 Cd at 2.63 Å (Ge–Se–Cd 102°) and 1 Cs at 3.64 Å. The shortest Ge–Ge distance is 3.20 Å and Cd–Ge 3.69 Å.", "Formation energy: −0.623 eV per atom, from bcc Cs (space group Im-3m), hcp Cd (space group P6_3/mmc), Ge (space group Fd-3m) and trigonal Se (space group P3_121).", "Magnetism: no moments survive from a start with parallel spins.", "Band gap (vdW-DF-cx): 1.30 eV, indirect, from a point near k = (0, 0.33, 0) to Γ. At their nearest, the two edges' k-points lie 0.17 Å⁻¹ apart. The least direct gap is 1.34 eV, at Γ. Here k is in the reciprocal axes of the conventional cell."]}, "run_times": {"this_calculation": ["The learned potential PET-MAD, first guess at the structure, which DFT may not use (56 atoms): 22 s on 4 vCPUs (AMD EPYC).", "VASP, vdW-DF-cx single point, 2 runs (56 atoms): 14 min (4 k-points, spin-polarised, light settings) and 14 min (12 k-points) on 32 vCPUs (AMD EPYC).", "The learned potential PET-OMat, finite-difference Hessian to precondition DFT's relaxation (56 atoms): 17 s on 4 vCPUs (AMD EPYC).", "VASP, vdW-DF-cx relaxation (56 atoms, 4 k-points, 7 steps): 47 min on 32 vCPUs (AMD EPYC).", "VASP, vdW-DF-cx single point with band energies (56 atoms, 8 k-points, bands at 39 k-points): 76 min on 32 vCPUs (AMD EPYC).", "Together these used 80 vCPU-hours."]}}